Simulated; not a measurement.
{"series": "Ions by the loss of X from LaCp2X, in the gas", "what_changes": "the ligand X", "about": "These values are gathered from the members' own records, and the series may have further members that aren't given here. A pair of members is compared in the methods that have both. The methods disagree on it if two put it in opposite orders, each by more than any stated margin, and it's otherwise too close to tell if one is within that margin. Signs are counted likewise. A percentage is null where the mean size is within the margin. Agreement between methods doesn't show that they're right.", "quantities": [{"quantity": "the threshold at 0 K of dissociative attachment, with the electron on what is lost, in eV", "methods_and_checks": ["A threshold is the least energy that an electron has to bring for the parts at rest, with no barrier or resonance calculated, and a negative one means that the step gives out energy. Single points in PySCF, in a triple-zeta basis with diffuse functions (quadruple zeta for CCSD(T)), on ωB97X-D3(BJ) structures, with a shared spin–orbit shift and, unless the value is vertical, zero-point energy. A member may never have been made. Each ion has the lowest form that any start reached. Other isomers weren't searched for, and may lie lower. Thresholds of attachment aren't checked against measurements."], "members": [{"member": "e⁻ + LaCp3 → LaCp2 + Cp⁻ (X = Cp)", "ωB97M-V": 2.6, "PBE0-D3(BJ)": 2.36, "r²SCAN-D4": 2.28, "B2GP-PLYP-D3(BJ)": 2.59}, {"member": "e⁻ + LaCp2H → LaCp2 + H⁻ (X = H)", "ωB97M-V": 2.26, "PBE0-D3(BJ)": 2.18, "r²SCAN-D4": 2.08, "B2GP-PLYP-D3(BJ)": 2.32}, {"member": "e⁻ + LaCp2(SiH3) → LaCp2 + SiH3⁻ (X = SiH3, silyl)", "ωB97M-V": 1.25, "PBE0-D3(BJ)": 1.22, "r²SCAN-D4": 1.1, "B2GP-PLYP-D3(BJ)": 1.39}, {"member": "e⁻ + LaCp2Br → LaCp2 + Br⁻ (X = Br)", "ωB97M-V": 1.6, "PBE0-D3(BJ)": 1.45, "r²SCAN-D4": 1.38, "B2GP-PLYP-D3(BJ)": 1.63}, {"member": "e⁻ + LaCp2(SH) → LaCp2 + SH⁻ (X = SH, sulfanyl)", "ωB97M-V": 1.88, "PBE0-D3(BJ)": 1.78, "r²SCAN-D4": 1.7, "B2GP-PLYP-D3(BJ)": 1.93}], "agreement": {"margin": 0.05, "all methods": {"on_each_member's_sign": {"agree": 5, "disagree": 0}, "on_each_pair's_order": {"agree": 10, "disagree": 0}}, "PBE0-D3(BJ) against ωB97M-V": {"on_each_member's_sign": {"agree": 5, "disagree": 0}, "on_each_pair's_order": {"agree": 10, "disagree": 0}, "mean_difference": -0.12, "mean_absolute_difference_as_percent_of_the_mean_size": 6.3, "mean_absolute_difference_in_changes_between_members_as_percent_of_their_mean_size": 14.6}, "r²SCAN-D4 against ωB97M-V": {"on_each_member's_sign": {"agree": 5, "disagree": 0}, "on_each_pair's_order": {"agree": 10, "disagree": 0}, "mean_difference": -0.21, "mean_absolute_difference_as_percent_of_the_mean_size": 10.9, "mean_absolute_difference_in_changes_between_members_as_percent_of_their_mean_size": 11.3}, "B2GP-PLYP-D3(BJ) against ωB97M-V": {"on_each_member's_sign": {"agree": 5, "disagree": 0}, "on_each_pair's_order": {"agree": 10, "disagree": 0}, "mean_difference": 0.054, "mean_absolute_difference_as_percent_of_the_mean_size": 3.0, "mean_absolute_difference_in_changes_between_members_as_percent_of_their_mean_size": 9.8}}}, {"quantity": "the threshold at 0 K of dissociative ionisation, in eV", "methods_and_checks": ["A threshold is the least energy that an electron has to bring for the parts at rest, with no barrier or resonance calculated, and a negative one means that the step gives out energy. Single points in PySCF, in a triple-zeta basis with diffuse functions (quadruple zeta for CCSD(T)), on ωB97X-D3(BJ) structures, with a shared spin–orbit shift and, unless the value is vertical, zero-point energy. A member may never have been made. Each ion has the lowest form that any start reached. Other isomers weren't searched for, and may lie lower. The check that follows covers only the members that are marked as within it. On 16 measured thresholds of dissociative ionisation (of halomethanes, three hydrides and three carbonyls), ωB97M-V is off by a mean of 0.25 eV (2.1%), which passes the limit of 3% that was set beforehand, as do its trends."], "members": [{"member": "e⁻ + LaCp3 → LaCp2⁺ + Cp + 2 e⁻ (X = Cp)", "ωB97M-V": 8.91, "PBE0-D3(BJ)": 8.7, "r²SCAN-D4": 8.68, "B2GP-PLYP-D3(BJ)": 9.02}, {"member": "e⁻ + LaCp2H → LaCp2⁺ + H + 2 e⁻ (X = H)", "ωB97M-V": 7.54, "PBE0-D3(BJ)": 7.38, "r²SCAN-D4": 7.48, "B2GP-PLYP-D3(BJ)": 7.42}, {"member": "e⁻ + LaCp2(SiH3) → LaCp2⁺ + SiH3 + 2 e⁻ (X = SiH3, silyl)", "ωB97M-V": 7.22, "PBE0-D3(BJ)": 7.15, "r²SCAN-D4": 7.09, "B2GP-PLYP-D3(BJ)": 7.23}, {"member": "e⁻ + LaCp2Br → LaCp2⁺ + Br + 2 e⁻ (X = Br)", "ωB97M-V": 9.35, "PBE0-D3(BJ)": 9.33, "r²SCAN-D4": 9.43, "B2GP-PLYP-D3(BJ)": 9.46}, {"member": "e⁻ + LaCp2(SH) → LaCp2⁺ + SH + 2 e⁻ (X = SH, sulfanyl)", "ωB97M-V": 8.67, "PBE0-D3(BJ)": 8.59, "r²SCAN-D4": 8.63, "B2GP-PLYP-D3(BJ)": 8.71}], "agreement": {"margin": 0.05, "all methods": {"on_each_member's_sign": {"agree": 5, "disagree": 0}, "on_each_pair's_order": {"agree": 9, "disagree": 0, "too_close_to_tell": 1}}, "PBE0-D3(BJ) against ωB97M-V": {"on_each_member's_sign": {"agree": 5, "disagree": 0}, "on_each_pair's_order": {"agree": 10, "disagree": 0}, "mean_difference": -0.108, "mean_absolute_difference_as_percent_of_the_mean_size": 1.3, "mean_absolute_difference_in_changes_between_members_as_percent_of_their_mean_size": 8.3}, "r²SCAN-D4 against ωB97M-V": {"on_each_member's_sign": {"agree": 5, "disagree": 0}, "on_each_pair's_order": {"agree": 9, "disagree": 0, "too_close_to_tell": 1}, "mean_difference": -0.076, "mean_absolute_difference_as_percent_of_the_mean_size": 1.3, "mean_absolute_difference_in_changes_between_members_as_percent_of_their_mean_size": 12.6}, "B2GP-PLYP-D3(BJ) against ωB97M-V": {"on_each_member's_sign": {"agree": 5, "disagree": 0}, "on_each_pair's_order": {"agree": 10, "disagree": 0}, "mean_difference": 0.03, "mean_absolute_difference_as_percent_of_the_mean_size": 0.9, "mean_absolute_difference_in_changes_between_members_as_percent_of_their_mean_size": 9.9}}}, {"quantity": "the threshold at 0 K of dissociative attachment, with the electron on what remains, in eV", "methods_and_checks": ["A threshold is the least energy that an electron has to bring for the parts at rest, with no barrier or resonance calculated, and a negative one means that the step gives out energy. Single points in PySCF, in a triple-zeta basis with diffuse functions (quadruple zeta for CCSD(T)), on ωB97X-D3(BJ) structures, with a shared spin–orbit shift and, unless the value is vertical, zero-point energy. A member may never have been made. Each ion has the lowest form that any start reached. Other isomers weren't searched for, and may lie lower. Thresholds of attachment aren't checked against measurements."], "members": [{"member": "e⁻ + LaCp3 → LaCp2⁻ + Cp (X = Cp)", "note": "The triplet of LaCp2⁻ lies too close to its singlet to be sure of its spin. In ωB97M-V, LaCp2⁻ is a mixture of spins (⟨S²⟩ is 0.59, against 0.00 for a pure singlet), and no energy is corrected for that.", "ωB97M-V": 4.0, "PBE0-D3(BJ)": 3.61, "r²SCAN-D4": 3.45, "B2GP-PLYP-D3(BJ)": 3.99}, {"member": "e⁻ + LaCp2H → LaCp2⁻ + H (X = H)", "note": "The triplet of LaCp2⁻ lies too close to its singlet to be sure of its spin. In ωB97M-V, LaCp2⁻ is a mixture of spins (⟨S²⟩ is 0.59, against 0.00 for a pure singlet), and no energy is corrected for that.", "ωB97M-V": 2.63, "PBE0-D3(BJ)": 2.29, "r²SCAN-D4": 2.25, "B2GP-PLYP-D3(BJ)": 2.38}, {"member": "e⁻ + LaCp2(SiH3) → LaCp2⁻ + SiH3 (X = SiH3, silyl)", "note": "The triplet of LaCp2⁻ lies too close to its singlet to be sure of its spin. In ωB97M-V, LaCp2⁻ is a mixture of spins (⟨S²⟩ is 0.59, against 0.00 for a pure singlet), and no energy is corrected for that.", "ωB97M-V": 2.31, "PBE0-D3(BJ)": 2.06, "r²SCAN-D4": 1.86, "B2GP-PLYP-D3(BJ)": 2.19}, {"member": "e⁻ + LaCp2Br → LaCp2⁻ + Br (X = Br)", "note": "The triplet of LaCp2⁻ lies too close to its singlet to be sure of its spin. In ωB97M-V, LaCp2⁻ is a mixture of spins (⟨S²⟩ is 0.59, against 0.00 for a pure singlet), and no energy is corrected for that.", "ωB97M-V": 4.44, "PBE0-D3(BJ)": 4.24, "r²SCAN-D4": 4.2, "B2GP-PLYP-D3(BJ)": 4.42}, {"member": "e⁻ + LaCp2(SH) → LaCp2⁻ + SH (X = SH, sulfanyl)", "note": "The triplet of LaCp2⁻ lies too close to its singlet to be sure of its spin. In ωB97M-V, LaCp2⁻ is a mixture of spins (⟨S²⟩ is 0.59, against 0.00 for a pure singlet), and no energy is corrected for that.", "ωB97M-V": 3.76, "PBE0-D3(BJ)": 3.5, "r²SCAN-D4": 3.4, "B2GP-PLYP-D3(BJ)": 3.67}], "agreement": {"margin": 0.05, "all methods": {"on_each_member's_sign": {"agree": 5, "disagree": 0}, "on_each_pair's_order": {"agree": 9, "disagree": 0, "too_close_to_tell": 1}}, "PBE0-D3(BJ) against ωB97M-V": {"on_each_member's_sign": {"agree": 5, "disagree": 0}, "on_each_pair's_order": {"agree": 10, "disagree": 0}, "mean_difference": -0.288, "mean_absolute_difference_as_percent_of_the_mean_size": 8.4, "mean_absolute_difference_in_changes_between_members_as_percent_of_their_mean_size": 8.3}, "r²SCAN-D4 against ωB97M-V": {"on_each_member's_sign": {"agree": 5, "disagree": 0}, "on_each_pair's_order": {"agree": 9, "disagree": 0, "too_close_to_tell": 1}, "mean_difference": -0.396, "mean_absolute_difference_as_percent_of_the_mean_size": 11.6, "mean_absolute_difference_in_changes_between_members_as_percent_of_their_mean_size": 12.6}, "B2GP-PLYP-D3(BJ) against ωB97M-V": {"on_each_member's_sign": {"agree": 5, "disagree": 0}, "on_each_pair's_order": {"agree": 10, "disagree": 0}, "mean_difference": -0.098, "mean_absolute_difference_as_percent_of_the_mean_size": 2.9, "mean_absolute_difference_in_changes_between_members_as_percent_of_their_mean_size": 10.3}}}]}